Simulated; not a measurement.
{"series": "Core levels after adsorption of the methylchlorosilanes on bare RuAl(110)", "what_changes": "the number of Cl", "about": "These values are gathered from the members' own records, and the series may have further members that aren't given here. A pair of members is compared in the methods that have both. The methods disagree on it if two put it in opposite orders, each by more than any stated margin, and it's otherwise too close to tell if one is within that margin. Signs are counted likewise. A percentage is null where the mean size is within the margin. Agreement between methods doesn't show that they're right.", "quantities": [{"quantity": "Si 2p3/2 binding energy from the Fermi level, in eV", "methods_and_checks": ["Plane-wave PAW DFT in VASP 6.6.1, as the difference of total energies with and without a core hole, corrected on a surface for the hole's periodic images. Each functional takes the same structure, which r²SCAN+rVV10 in our DFT code relaxed, mostly from a learned potential's proposal. Each element's binding energies are tied to one measured line, so the functionals' agreement on their size shows little, and it's their changes between members that test them. The runs have a frozen core, and on our test molecules r²SCAN's 2p shifts of Al, Si, P and S were on average 6 to 7% larger than all-electron PySCF's, by up to 0.6 eV, and some metals' were off by as large a share or more. A small shift whose initial- and final-state parts nearly cancel can be off by a larger one. A member with unlike atoms of an element gives the sort that its note names. Unless the quantity names an element, that atom can be of another element from one member to the next, as the one that binds comes first. Outside metals each face has its own zero, its vacuum level, so a change of binding energy between faces includes that of their potentials, and spectra wouldn't show it as it stands. Members can differ in their site and coverage, and their own records have the known errors."], "members": [{"member": "SiMe4", "note": "2p3/2 of Si in SiMe4, bonded to 4 C; its own record has a doubt; its sort is unchecked against measurements. With a hole in every cell the work function is under 2 eV, so the species probably draws too many electrons.", "r²SCAN": 100.32, "RPBE": 100.33, "PBEsol": 100.29}, {"member": "SiMe3Cl", "note": "2p3/2 of Si in SiMe3Cl, bonded to 3 C and Cl; its own record has a doubt; its sort is unchecked against measurements. With a hole in every cell the work function is under 2 eV, so the species probably draws too many electrons.", "r²SCAN": 101.47, "RPBE": 101.38, "PBEsol": 101.34}, {"member": "SiMe2Cl2", "note": "2p3/2 of Si in SiMe2Cl2, bonded to 2 C and 2 Cl; its sort is unchecked against measurements", "r²SCAN": 102.39, "RPBE": 102.22, "PBEsol": 102.19}, {"member": "SiMeCl3", "note": "2p3/2 of Si in SiMeCl3, bonded to C and 3 Cl; its sort is unchecked against measurements", "r²SCAN": 102.98, "RPBE": 102.75, "PBEsol": 102.72}, {"member": "SiCl4", "note": "2p3/2 of Si in SiCl4, bonded to 4 Cl; its sort is unchecked against measurements", "r²SCAN": 103.48, "RPBE": 103.17, "PBEsol": 103.15}], "agreement": {"margin": 0.1, "all methods": {"on_each_member's_sign": {"agree": 5, "disagree": 0}, "on_each_pair's_order": {"agree": 10, "disagree": 0}}, "RPBE against r²SCAN": {"on_each_member's_sign": {"agree": 5, "disagree": 0}, "on_each_pair's_order": {"agree": 10, "disagree": 0}, "mean_difference": -0.158, "mean_absolute_difference_as_percent_of_the_mean_size": 0.2, "mean_absolute_difference_in_changes_between_members_as_percent_of_their_mean_size": 10.0}, "PBEsol against r²SCAN": {"on_each_member's_sign": {"agree": 5, "disagree": 0}, "on_each_pair's_order": {"agree": 10, "disagree": 0}, "mean_difference": -0.19, "mean_absolute_difference_as_percent_of_the_mean_size": 0.2, "mean_absolute_difference_in_changes_between_members_as_percent_of_their_mean_size": 9.3}}}, {"quantity": "shift of the named atom's line from the free molecule's, in eV", "methods_and_checks": ["Plane-wave PAW DFT in VASP 6.6.1, as the difference of total energies with and without a core hole, corrected on a surface for the hole's periodic images. Each functional takes the same structure, which r²SCAN+rVV10 in our DFT code relaxed, mostly from a learned potential's proposal. Each element's binding energies are tied to one measured line, so the functionals' agreement on their size shows little, and it's their changes between members that test them. The runs have a frozen core, and on our test molecules r²SCAN's 2p shifts of Al, Si, P and S were on average 6 to 7% larger than all-electron PySCF's, by up to 0.6 eV, and some metals' were off by as large a share or more. A small shift whose initial- and final-state parts nearly cancel can be off by a larger one. A member with unlike atoms of an element gives the sort that its note names. Unless the quantity names an element, that atom can be of another element from one member to the next, as the one that binds comes first. Outside metals each face has its own zero, its vacuum level, so a change of binding energy between faces includes that of their potentials, and spectra wouldn't show it as it stands. Members can differ in their site and coverage, and their own records have the known errors."], "members": [{"member": "SiMe4", "note": "2p3/2 of Si in SiMe4, bonded to 4 C; counted from free SiMe4's Si bonded to 4 C; its own record has a doubt; its sort is unchecked against measurements. With a hole in every cell the work function is under 2 eV, so the species probably draws too many electrons.", "r²SCAN": -0.63, "RPBE": -0.73, "PBEsol": -0.65}, {"member": "SiMe3Cl", "note": "2p3/2 of Si in SiMe3Cl, bonded to 3 C and Cl; counted from free SiMe3Cl's Si bonded to 3 C and Cl; its own record has a doubt; its sort is unchecked against measurements. With a hole in every cell the work function is under 2 eV, so the species probably draws too many electrons.", "r²SCAN": -0.7, "RPBE": -0.85, "PBEsol": -0.76}, {"member": "SiMe2Cl2", "note": "2p3/2 of Si in SiMe2Cl2, bonded to 2 C and 2 Cl; counted from free SiMe2Cl2's Si bonded to 2 C and 2 Cl; its sort is unchecked against measurements", "r²SCAN": -0.92, "RPBE": -1.1, "PBEsol": -1.0}, {"member": "SiMeCl3", "note": "2p3/2 of Si in SiMeCl3, bonded to C and 3 Cl; counted from free SiMeCl3's Si bonded to C and 3 Cl; its sort is unchecked against measurements", "r²SCAN": -1.43, "RPBE": -1.59, "PBEsol": -1.49}, {"member": "SiCl4", "note": "2p3/2 of Si in SiCl4, bonded to 4 Cl; counted from free SiCl4's Si bonded to 4 Cl; its sort is unchecked against measurements", "r²SCAN": -1.98, "RPBE": -2.16, "PBEsol": -2.03}], "agreement": {"margin": 0.1, "all methods": {"on_each_member's_sign": {"agree": 5, "disagree": 0}, "on_each_pair's_order": {"agree": 9, "disagree": 0, "too_close_to_tell": 1}}, "RPBE against r²SCAN": {"on_each_member's_sign": {"agree": 5, "disagree": 0}, "on_each_pair's_order": {"agree": 9, "disagree": 0, "too_close_to_tell": 1}, "mean_difference": -0.154, "mean_absolute_difference_as_percent_of_the_mean_size": 13.6, "mean_absolute_difference_in_changes_between_members_as_percent_of_their_mean_size": 5.5}, "PBEsol against r²SCAN": {"on_each_member's_sign": {"agree": 5, "disagree": 0}, "on_each_pair's_order": {"agree": 9, "disagree": 0, "too_close_to_tell": 1}, "mean_difference": -0.054, "mean_absolute_difference_as_percent_of_the_mean_size": 4.8, "mean_absolute_difference_in_changes_between_members_as_percent_of_their_mean_size": 3.8}}}, {"quantity": "C 1s binding energy from the Fermi level, in eV", "methods_and_checks": ["Plane-wave PAW DFT in VASP 6.6.1, as the difference of total energies with and without a core hole, corrected on a surface for the hole's periodic images. Each functional takes the same structure, which r²SCAN+rVV10 in our DFT code relaxed, mostly from a learned potential's proposal. Each element's binding energies are tied to one measured line, so the functionals' agreement on their size shows little, and it's their changes between members that test them. The runs have a frozen core, and on our test molecules r²SCAN's 2p shifts of Al, Si, P and S were on average 6 to 7% larger than all-electron PySCF's, by up to 0.6 eV, and some metals' were off by as large a share or more. A small shift whose initial- and final-state parts nearly cancel can be off by a larger one. A member with unlike atoms of an element gives the sort that its note names. Unless the quantity names an element, that atom can be of another element from one member to the next, as the one that binds comes first. Outside metals each face has its own zero, its vacuum level, so a change of binding energy between faces includes that of their potentials, and spectra wouldn't show it as it stands. Members can differ in their site and coverage, and their own records have the known errors."], "members": [{"member": "SiMe4", "note": "1s of C in SiMe4, bonded to 3 H and Si; its own record has a doubt; its sort is unchecked against measurements. With a hole in every cell the work function is under 2 eV, so the species probably draws too many electrons.", "r²SCAN": 284.91, "RPBE": 284.86, "PBEsol": 284.84}, {"member": "SiMe3Cl", "note": "1s of C in SiMe3Cl, bonded to 3 H and Si; its own record has a doubt; its sort is unchecked against measurements. With a hole in every cell the work function is under 2 eV, so the species probably draws too many electrons.", "r²SCAN": 285.43, "RPBE": 285.31, "PBEsol": 285.32}, {"member": "SiMe2Cl2", "note": "1s of C in SiMe2Cl2, bonded to 3 H and Si; its own record has a doubt; its sort is unchecked against measurements. With a hole in every cell the work function is under 2 eV, so the species probably draws too many electrons.", "r²SCAN": 285.04, "RPBE": 285.02, "PBEsol": 284.97}, {"member": "SiMeCl3", "note": "1s of C in SiMeCl3, bonded to 3 H and Si; its sort is unchecked against measurements", "r²SCAN": 285.03, "RPBE": 285.01, "PBEsol": 284.95}], "agreement": {"margin": 0.1, "all methods": {"on_each_member's_sign": {"agree": 4, "disagree": 0}, "on_each_pair's_order": {"agree": 5, "disagree": 0, "too_close_to_tell": 1}}, "RPBE against r²SCAN": {"on_each_member's_sign": {"agree": 4, "disagree": 0}, "on_each_pair's_order": {"agree": 5, "disagree": 0, "too_close_to_tell": 1}, "mean_difference": -0.0525, "mean_absolute_difference_as_percent_of_the_mean_size": 0.0, "mean_absolute_difference_in_changes_between_members_as_percent_of_their_mean_size": 21.0}, "PBEsol against r²SCAN": {"on_each_member's_sign": {"agree": 4, "disagree": 0}, "on_each_pair's_order": {"agree": 5, "disagree": 0, "too_close_to_tell": 1}, "mean_difference": -0.0825, "mean_absolute_difference_as_percent_of_the_mean_size": 0.0, "mean_absolute_difference_in_changes_between_members_as_percent_of_their_mean_size": 8.3}}}, {"quantity": "shift from the substrate's own line, of a surface atom that the species has changed, in eV", "methods_and_checks": ["Plane-wave PAW DFT in VASP 6.6.1, as the difference of total energies with and without a core hole, corrected on a surface for the hole's periodic images. Each functional takes the same structure, which r²SCAN+rVV10 in our DFT code relaxed, mostly from a learned potential's proposal. Each element's binding energies are tied to one measured line, so the functionals' agreement on their size shows little, and it's their changes between members that test them. The runs have a frozen core, and on our test molecules r²SCAN's 2p shifts of Al, Si, P and S were on average 6 to 7% larger than all-electron PySCF's, by up to 0.6 eV, and some metals' were off by as large a share or more. A small shift whose initial- and final-state parts nearly cancel can be off by a larger one. A member with unlike atoms of an element gives the sort that its note names. Unless the quantity names an element, that atom can be of another element from one member to the next, as the one that binds comes first. Outside metals each face has its own zero, its vacuum level, so a change of binding energy between faces includes that of their potentials, and spectra wouldn't show it as it stands. Members can differ in their site and coverage, and their own records have the known errors."], "members": [{"member": "SiMe4", "note": "3d5/2 of surface Ru bonded to H, 6 Al and 4 Ru; its sort is unchecked against measurements", "r²SCAN": -0.07, "RPBE": -0.08, "PBEsol": -0.05}, {"member": "SiMe3Cl", "note": "3d5/2 of surface Ru bonded to 6 Al and 4 Ru, and to Cl of the species; its sort is unchecked against measurements", "r²SCAN": 0.05, "RPBE": 0.03, "PBEsol": 0.06}, {"member": "SiMe2Cl2", "note": "3d5/2 of surface Ru bonded to 6 Al and 4 Ru, and to Cl of the species; its sort is unchecked against measurements", "r²SCAN": 0.0, "RPBE": -0.01, "PBEsol": 0.01}, {"member": "SiMeCl3", "note": "3d5/2 of surface Ru bonded to 6 Al and 4 Ru, and to Cl of the species; its sort is unchecked against measurements", "r²SCAN": 0.0, "RPBE": -0.01, "PBEsol": 0.01}, {"member": "SiCl4", "note": "3d5/2 of surface Ru bonded to 6 Al and 4 Ru, and to Cl of the species; its sort is unchecked against measurements", "r²SCAN": -0.01, "RPBE": -0.02, "PBEsol": 0.0}], "agreement": {"margin": 0.1, "all methods": {"on_each_member's_sign": {"agree": 0, "disagree": 0, "too_close_to_tell": 5}, "on_each_pair's_order": {"agree": 1, "disagree": 0, "too_close_to_tell": 9}}, "RPBE against r²SCAN": {"on_each_member's_sign": {"agree": 0, "disagree": 0, "too_close_to_tell": 5}, "on_each_pair's_order": {"agree": 1, "disagree": 0, "too_close_to_tell": 9}, "mean_difference": -0.012, "mean_absolute_difference_as_percent_of_the_mean_size": null, "mean_absolute_difference_in_changes_between_members_as_percent_of_their_mean_size": null}, "PBEsol against r²SCAN": {"on_each_member's_sign": {"agree": 0, "disagree": 0, "too_close_to_tell": 5}, "on_each_pair's_order": {"agree": 1, "disagree": 0, "too_close_to_tell": 9}, "mean_difference": 0.012, "mean_absolute_difference_as_percent_of_the_mean_size": null, "mean_absolute_difference_in_changes_between_members_as_percent_of_their_mean_size": null}}}, {"quantity": "Cl 2p3/2 binding energy from the Fermi level, in eV", "methods_and_checks": ["Plane-wave PAW DFT in VASP 6.6.1, as the difference of total energies with and without a core hole, corrected on a surface for the hole's periodic images. Each functional takes the same structure, which r²SCAN+rVV10 in our DFT code relaxed, mostly from a learned potential's proposal. Each element's binding energies are tied to one measured line, so the functionals' agreement on their size shows little, and it's their changes between members that test them. The runs have a frozen core, and on our test molecules r²SCAN's 2p shifts of Al, Si, P and S were on average 6 to 7% larger than all-electron PySCF's, by up to 0.6 eV, and some metals' were off by as large a share or more. A small shift whose initial- and final-state parts nearly cancel can be off by a larger one. A member with unlike atoms of an element gives the sort that its note names. Unless the quantity names an element, that atom can be of another element from one member to the next, as the one that binds comes first. Outside metals each face has its own zero, its vacuum level, so a change of binding energy between faces includes that of their potentials, and spectra wouldn't show it as it stands. Members can differ in their site and coverage, and their own records have the known errors."], "members": [{"member": "SiMe3Cl", "note": "2p3/2 of Cl in SiMe3Cl, bonded to Si, and to Ru of the surface; its sort is unchecked against measurements", "r²SCAN": 199.92, "RPBE": 199.91, "PBEsol": 199.88}, {"member": "SiMe2Cl2", "note": "2p3/2 of Cl in SiMe2Cl2, bonded to Si, and to Ru of the surface; its sort is unchecked against measurements", "r²SCAN": 200.45, "RPBE": 200.4, "PBEsol": 200.37}, {"member": "SiMeCl3", "note": "2p3/2 of Cl in SiMeCl3, bonded to Si, and to Ru of the surface; its sort is unchecked against measurements", "r²SCAN": 200.53, "RPBE": 200.46, "PBEsol": 200.43}, {"member": "SiCl4", "note": "2p3/2 of Cl in SiCl4, bonded to Si, and to Ru of the surface; its sort is unchecked against measurements", "r²SCAN": 200.73, "RPBE": 200.62, "PBEsol": 200.6}], "agreement": {"margin": 0.1, "all methods": {"on_each_member's_sign": {"agree": 4, "disagree": 0}, "on_each_pair's_order": {"agree": 5, "disagree": 0, "too_close_to_tell": 1}}, "RPBE against r²SCAN": {"on_each_member's_sign": {"agree": 4, "disagree": 0}, "on_each_pair's_order": {"agree": 5, "disagree": 0, "too_close_to_tell": 1}, "mean_difference": -0.06, "mean_absolute_difference_as_percent_of_the_mean_size": 0.0, "mean_absolute_difference_in_changes_between_members_as_percent_of_their_mean_size": 12.7}, "PBEsol against r²SCAN": {"on_each_member's_sign": {"agree": 4, "disagree": 0}, "on_each_pair's_order": {"agree": 5, "disagree": 0, "too_close_to_tell": 1}, "mean_difference": -0.0875, "mean_absolute_difference_as_percent_of_the_mean_size": 0.0, "mean_absolute_difference_in_changes_between_members_as_percent_of_their_mean_size": 11.6}}}]}